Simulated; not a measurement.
{"formula": "C22H32N6O6", "space_group": "P-1", "property": "effective masses", "method": {"name": "r²SCAN+rVV10 without spin–orbit coupling or phonons, as the bare bands' conductivity masses, averaged over each edge's carriers at 300 K", "program": "The DFT code and BoltzTraP2 26.3.1"}, "notes": ["A carrier's mass is the harmonic mean over directions.", "The distance to the next band is the least at one k-point, among the states within 0.1 eV of the edge.", "A density-of-states mass gives the effective density of states at 300 K, and can lie under the conductivity mass where a band isn't parabolic.", "Values are capped at 50 mₑ. A heavier mass is only rough, and the interpolation's noise can make it far too light.", "Coordinates of k are in the reciprocal axes of the conventional cell.", "The remaining notes are on the crystal's structure and ground state.", "In a crystal of molecules, the gap in r²SCAN+rVV10 was typically 35 to 45% narrower than by G₀W₀ in our tests."], "structure": {"cell": {"a": 6.649, "b": 7.024, "c": 12.278, "alpha": 105.99, "beta": 94.53, "gamma": 96.74}, "sites": [["C", "2i", 0.0435, 0.1464, 0.1675], ["C", "2i", 0.2073, 0.0469, 0.1065], ["C", "2i", 0.2098, 0.828, 0.1001], ["C", "2i", 0.2585, 0.3111, 0.7226], ["C", "2i", 0.2733, 0.7739, 0.4254], ["C", "2i", 0.3912, 0.753, 0.0414], ["C", "2i", 0.3846, 0.611, 0.6946], ["C", "2i", 0.4047, 0.5324, 0.0261], ["C", "2i", 0.416, 0.2207, 0.6727], ["C", "2i", 0.4373, 0.6684, 0.3688], ["C", "2i", 0.4538, 0.4678, 0.3571], ["H", "2i", 0.0409, 0.827, 0.615], ["H", "2i", 0.0667, 0.6029, 0.7898], ["H", "2i", 0.0706, 0.1622, 0.5059], ["H", "2i", 0.0677, 0.7375, 0.0534], ["H", "2i", 0.1529, 0.5192, 0.468], ["H", "2i", 0.1423, 0.2275, 0.7554], ["H", "2i", 0.1967, 0.0689, 0.0214], ["H", "2i", 0.2184, 0.8108, 0.1863], ["H", "2i", 0.2685, 0.4412, 0.9721], ["H", "2i", 0.3527, 0.1367, 0.1488], ["H", "2i", 0.345, 0.3702, 0.3859], ["H", "2i", 0.365, 0.7664, 0.7068], ["H", "2i", 0.3841, 0.7807, 0.9575], ["H", "2i", 0.4002, 0.5008, 0.1085], ["H", "2i", 0.4261, 0.0651, 0.6651], ["H", "2i", 0.4674, 0.1566, 0.9098], ["O", "2i", 0.0535, 0.3357, 0.1703], ["O", "2i", 0.0863, 0.9383, 0.789], ["O", "2i", 0.2545, 0.946, 0.4247], ["N", "2i", 0.0109, 0.2569, 0.4669], ["N", "2i", 0.1533, 0.6688, 0.4782], ["N", "2i", 0.2431, 0.5032, 0.733]], "relaxed_in": "r²SCAN+rVV10", "starting_structure": "a measured one from the Crystallography Open Database"}, "values": {"electron_mass_mₑ": 15, "electron_masses_by_direction_mₑ": {"at 6° from [1−10]": 7.3, "at 17° from [110]": 22, "at 18° from the normal to the ab plane": 43}, "electron_density_of_states_mass_mₑ": 11, "effective_density_of_conduction_states_at_300_K_per_cm3": 8.9e+20, "conduction_bottom_at": "zone-boundary point k = (0, 0, 0.5)", "distance_to_the_next_conduction_band_eV": 0.0, "hole_mass_mₑ": 14, "hole_masses_by_direction_mₑ": {"at 15° from a": 7.4, "at 22° from b": 14, "normal to the ab plane": "over 50"}, "hole_density_of_states_mass_mₑ": 11, "effective_density_of_valence_states_at_300_K_per_cm3": 9e+20, "valence_top_at": "zone-boundary point k = (0, 0, 0.5)", "distance_to_the_next_valence_band_eV": 0.21}, "ground_state": {"method": "r²SCAN+rVV10", "program": "dft", "energy_above_hull_meV_per_atom": 169, "magnetic_order": "none"}, "notes_on_the_results": {"notes": ["Holes, whose edge lies at the zone-boundary point k = (0, 0, 0.5): 7.38 mₑ at 15° from a, 14.2 at 22° from b and 570 normal to the ab plane, with a harmonic mean of 14.4. Their density-of-states mass, with all bands and valleys, is 10.9 mₑ. At the edge's own wavevector, the next band lies 0.36 eV lower. Among the states within 0.1 eV of the edge, that vertical distance falls to about 0.21 eV.", "The remaining notes are on the crystal's structure and ground state.", "Its volume ends 7% smaller than in the measured structure from which it began. The calculation leaves out thermal and zero-point expansion."], "on_the_method": {"known_error": "We have no test on crystals of molecules or on bands as narrow as its electrons' and holes', whose masses depend strongly on the functional, and whose real carriers often hop as small polarons."}}, "run_times": {"this_property": ["r²SCAN+rVV10 single point with band energies, 5 runs (66 atoms, 24 k-points): from 7 s (bands at 2 k-points) to 53 s (bands at 320 k-points) on 16 vCPUs, summing to 2.5 min.", "BoltzTraP2, band interpolation and Boltzmann transport (66 atoms, 6 bands, 319 irreducible k-points): 3 s on 4 vCPUs (AMD EPYC).", "Together these used 40 vCPU-minutes."]}}